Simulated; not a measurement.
{"formula": "Ni3IrZn4", "space_group": "Pmmm", "property": "Mössbauer parameters", "of": {"nucleus": "193Ir"}, "method": {"name": "r²SCAN", "program": "dft", "known_error": "These runs use's own PAW data, which differ from the ground state's."}, "notes": ["Spin–orbit coupling is left out, which can move the gradients at and beside Ir. In our tests it moved some heavy elements' by next to nothing, and Bi's in Bi₂Se₃ by over half."], "structure": {"cell": {"a": 3.036, "b": 4.012, "c": 7.973}, "sites": [["Ni", "1a", 0, 0, 0], ["Ni", "2r", 0, 0.5, 0.2441], ["Ir", "1c", 0, 0, 0.5], ["Zn", "1f", 0.5, 0.5, 0], ["Zn", "1h", 0.5, 0.5, 0.5], ["Zn", "2s", 0.5, 0, 0.2401]], "relaxed_in": "r²SCAN", "starting_structure": "a calculated one from the Alexandria database"}, "values": {"sites": {"Ir": {"isomer_shift_mm_per_s": -0.87, "quadrupole_splitting_mm_per_s": -0.16, "Vzz_1e21_V_per_m2": -0.95, "asymmetry": 0.66, "Vzz_axis": "along b"}}}, "ground_state": {"method": "r²SCAN", "program": "dft", "energy_above_hull_meV_per_atom": 4, "magnetic_order": "none"}, "notes_on_the_results": {"notes": ["The parameters are for atoms at rest. Velocities are for the γ ray of 73 keV. The splitting has the sign of eQVzz, for the ground level's tabulated quadrupole moment Q of +751 mb (Stone, IAEA, INDC(NDS)-0833, 2021).", "At Ir, a coarser mesh of k-points changes the quadrupole splitting by 0.03 mm/s.", "By Löwdin's projections in the DFT code, Ir's d orbitals hold 8.56 electrons, and dxy + dx²−y² − (dxz + dyz)/2 − dz² is −0.06, with z along the axis of Vzz. These counts move charge from anions to cations, so they compare only between sites with like neighbours, and to about 0.03 electron. A positive imbalance makes Vzz more positive, but uneven p orbitals, which aren't counted, often outweigh it.", "The isomer shift is against Ir metal, from the density at the nucleus by a straight line that is fitted to the measured shifts of 7 sites. So few sites make the known error itself unsure, and five of them are complex ions, which we calculated in salts of our own choice."]}, "run_times": {"this_property": ["r²SCAN single point with electric field gradients (8 atoms, 3,990 k-points): 1.7 min on 4 vCPUs (Intel Xeon).", "r²SCAN single point with electric field gradients on a coarser k-mesh as a check (8 atoms, 1,872 k-points): 65 s on 4 vCPUs (Intel Xeon).", "r²SCAN single point (8 atoms, 864 k-points): 50 s on 4 vCPUs (AMD EPYC).", "Together these used 14 vCPU-minutes."]}}